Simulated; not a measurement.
{"formula": "Ba2AlNpTe5", "space_group": "Cmc2_1", "property": "magnetic ground state among collinear orders", "method": {"name": "r²SCAN+rVV10", "program": "dft", "known_error": "On compounds of Ce, Yb and the actinides in our tests, it told rightly whether a magnet has a net moment or is an antiferromagnet in 29 of 41, and gave moments to 30 of 43 that have no magnetic order."}, "notes": ["The moments are spins alone, and a site's is that within a sphere whose radius is about 0.4 of its atom's shortest bond.", "The values with spin–orbit coupling rest on a further run, with no atom moved and the spins started along c. All the others leave it out. A small change in an actinide's spin doesn't show that the coupling matters little.", "A partly filled 5f shell has several states in r²SCAN, and a calculation can end in one that is up to 0.1 eV per atom above the lowest, with another gap and another ranking of the magnetic orders.", "The moments on neptunium are the spins alone, without the orbital moment, which opposes the spin and is usually as large or larger. The real moments on neptunium, and their order, may be quite different, or they may vanish.", "The ground state's band edges weren't searched for again with spin–orbit coupling, so its gap with that may be too wide. The ground state's two gaps alone don't show whether spin–orbit coupling has inverted the bands.", "With moments on an open 5f shell, the gap in r²SCAN+rVV10 was typically one to two thirds of HSE06's in our tests, both without spin–orbit coupling, which may narrow them.", "With spin–orbit coupling a gap in r²SCAN+rVV10 is usually too narrow, unless the bands are inverted, so it needn't be nearer the real one than the gap without."], "caution": "Some of these results are doubtful; see the notes after them.", "structure": {"cell": {"a": 4.519, "b": 20.196, "c": 14.265}, "sites": [["Ba", "4a", 0, 0.1203, 0], ["Ba", "4a", 0, 0.1239, 0.3558], ["Al", "4a", 0, 0.4408, 0.2641], ["Np", "4a", 0, 0.2013, 0.6605], ["Te", "4a", 0, 0.0385, 0.6608], ["Te", "4a", 0, 0.2983, 0.0113], ["Te", "4a", 0, 0.3143, 0.3191], ["Te", "4a", 0, 0.3527, 0.677], ["Te", "4a", 0, 0.5018, 0.4222]], "relaxed_in": "r²SCAN+rVV10", "starting_structure": "a calculated one from the Alexandria database"}, "values": {"magnetic_order": "antiferromagnetic", "kind_of_order_is_decided_in_this_method": false, "net_moment_μB_per_formula_unit": 0.0, "site_moments_μB": {"Np": [3.81, -3.81]}, "with_spin_orbit": {"sizes_of_spin_moments_μB": {"Np": 3.67}}, "without_it_on_the_same_k_points": {"sizes_of_spin_moments_μB": {"Np": 3.81}}, "list_of_orders_from_another_structure_or_filling": [{"order": "the ground state's order (spins opposed in all of the Np–Np pairs at 4.53 Å, half at 7.72 Å and half at 10.35 Å)", "energy_meV_per_magnetic_atom": -208}, {"order": "spins opposed in none of the Np–Np pairs at 4.53 Å, none at 7.72 Å and all at 10.35 Å", "energy_meV_per_magnetic_atom": -2.0}, {"order": "spins opposed in none of the Np–Np pairs at 4.53 Å, all at 7.72 Å and all at 10.35 Å", "energy_meV_per_magnetic_atom": -1.9}, {"order": "spins opposed in none of the Np–Np pairs at 4.53 Å, half at 7.72 Å and all at 10.35 Å", "energy_meV_per_magnetic_atom": -1.1}, {"order": "parallel spins", "energy_meV_per_magnetic_atom": 0}]}, "ground_state": {"method": "r²SCAN+rVV10", "program": "dft", "energy_above_hull_meV_per_atom": 0}, "notes_on_the_results": {"notes": ["By their coarse meshes of k-points, the list's energies can be several meV off.", "The runs in the list of orders had another structure, spin state or filling of the orbitals than the ground state, so their energies don't measure the coupling of its spins.", "Spins are opposed in all of the Np–Np pairs at 4.52 Å. The spins form (110) layers 1.8 to 2.6 Å apart, two up and two down.", "This is the lowest state found from seven collinear starts. The list's distances and energies, per Np, are from rougher runs with fewer k-points, on the structure relaxed from parallel spins. With the two compared states relaxed and with the full k-points, this state lies 207 meV per Np below parallel spins. The list leaves out further states, from −0.9 up.", "Its orders lie further apart than couplings of spins could put them, mostly by their fillings of the 5f orbitals, so the order is in doubt."]}}